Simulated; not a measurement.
{"formula": "LiBa4Ga5Se12", "space_group": "P-42_1c", "property": "relaxed structure and ground state", "method": {"name": "BLYP", "program": "dft", "in_general": "The crystal is relaxed with density functional theory in a plane-wave PAW code, using BLYP, a GGA functional, with spin. DFT starts from a learned potential's guess (PET-MAD or PET-OMat) where that lies near the starting structure, and from the starting structure too where the guess goes far. A few collinear magnetic orders are tried wherever a moment survives, and the relaxation keeps the starting symmetry unless such an order lowers it. All this is at 0 K, for perfectly ordered crystals, without zero-point energy, spin–orbit coupling, a Hubbard U or long-range dispersion forces."}, "structure": {"cell": {"a": 14.179, "c": 6.713}, "sites": [["Li", "2a", 0, 0, 0], ["Ba", "8e", 0.0205, 0.309, 0.0593], ["Ga", "2b", 0, 0, 0.5], ["Ga", "8e", 0.1421, 0.7566, 0.5548], ["Se", "8e", 0.0155, 0.6421, 0.5594], ["Se", "8e", 0.0968, 0.9055, 0.7333], ["Se", "8e", 0.1945, 0.7899, 0.2078]], "relaxed_in": "BLYP", "starting_structure": "a measured one from the Crystallography Open Database", "before_relaxation": {"space_group": "P-42_1c", "cell": {"a": 13.591, "c": 6.515}, "sites": [["Li", "2a", 0, 0, 0], ["Ba", "8e", 0.0224, 0.2997, 0.0478], ["Ga", "2b", 0, 0, 0.5], ["Ga", "8e", 0.1416, 0.7566, 0.553], ["Se", "8e", 0.0123, 0.6405, 0.5455], ["Se", "8e", 0.0896, 0.9, 0.7392], ["Se", "8e", 0.196, 0.7919, 0.2097]]}}, "values": {"volume_Å3_per_atom": 30.67, "density_g_per_cm3": 4.56, "formation_energy_eV_per_atom": -1.266, "band_gap_eV": 1.51, "least_direct_gap_eV": 1.51, "magnetic_order": "none"}, "measured": ["Measured at 93 K: a = 13.591 Å and c = 6.515 Å (Yin et al., Dalton Transactions, 2012; COD 7018053). The relaxed volume is 12.2% larger. In the measured cell, the relaxed fractional coordinates put every atom within 0.15 Å of its measured place. One Ba atom's nearest Li in the measured crystal lies at 4.10 Å, and in the relaxed one those two lie 4.41 Å apart. Either the calculation or the measurement may be at fault, since published coordinates are often much less sure than the cell."], "notes_on_the_results": {"notes": ["Relaxed LiBa₄Ga₅Se₁₂: space group P-42_1c, 44 atoms in the primitive cell, 30.67 Å³ per atom, 4.56 g/cm³", "Neighbours: Li has 4 Se at 2.62 Å [LiSe₄ tetrahedron, angles 94 to 118°]. Ba has 8 Se (7 at 3.39 to 3.62 and 1 at 4.10 Å) and 1 Ga at 3.99 Å [1 more Se at 4.34 Å]. Ga1 and Ga2 have 4 Se at 2.42 to 2.51 Å [GaSe₄ tetrahedron, angles 102 to 114°]. Se1 has 1 Ga at 2.42 Å and 4 Ba at 3.39 to 3.47 Å. Se2 has 2 Ga at 2.48 and 2.51 Å, 1 Li at 2.62 Å and 2 Ba at 3.48 and 4.10 Å. Se3 has 2 Ga at 2.49 Å (109° apart) and 2 Ba at 3.50 and 3.62 Å. The shortest Li–Ga distance is 3.36 Å.", "Formation energy: −1.266 eV per atom, from bcc Li (space group Im-3m), bcc Ba (space group Im-3m), α-Ga (space group Cmce) and trigonal Se (space group P3_121).", "Magnetism: no moments survive from a start with parallel spins.", "Band gap (BLYP): 1.51 eV, direct, at Γ. The valence bands are as high at a point near k = (0.11, 0.11, 0.17), to within 0.01 eV. Here k is in the reciprocal axes of the conventional cell."]}, "run_times": {"this_calculation": ["The learned potential PET-MAD, first guess at the structure, which DFT may not use (44 atoms): 14 s on 4 vCPUs (Intel Xeon).", "BLYP single point, 2 runs (44 atoms): 2.1 min (8 k-points, spin-polarised) and 3.4 min (32 k-points) on 4 vCPUs (Intel Xeon).", "BLYP relaxation (44 atoms, 8 k-points, 7 steps): 25 s on 16 vCPUs (AMD EPYC).", "BLYP single point with band energies, 2 runs (44 atoms, 8 k-points): 29 s (bands at 14 k-points) and 82 s (bands at 40 k-points) on 16 vCPUs (AMD EPYC).", "Together these used 59 vCPU-minutes."]}}